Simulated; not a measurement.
{"property": "formation energy and charge levels of a defect in a 2D semiconductor or insulator", "host": "monolayer BiOCl (matlockite type)", "formula": "BiOCl", "defect": "an adatom of Ni", "symbol": "Ni_ad", "series": ["Adatoms on monolayer BiOCl, with what is put in changing", "Monolayers with Ni as an adatom, with the host changing"], "method": "Plane-wave PAW DFT in our DFT code, on a free-standing monolayer that repeats only in its plane, with no symmetry and no vibrations. r²SCAN+rVV10 made 110 rough relaxations in a cell of 54 sites at one k-point, from different sites, remade bonds, random moves and net spins, and from the lowest neutral shapes among 120 relaxations in a learned potential. The search had no starts from the learned potential PET-MAD. In 3,051 other cases its starts gave a neutral form over 0.1 eV (4% of a typical gap) below the other first starts' in 1.0%, and such a form of another defect in 2.4%. That test covered only neutral states. r²SCAN+rVV10 relaxed the lowest few at each charge in the main cell of 150 sites at Γ, and HSE06, which has no dispersion here, relaxed the lowest few of those, and each charge's shape at the next. r²SCAN+rVV10 also tried HSE06's lowest. rev-vdW-DF2 relaxed only r²SCAN+rVV10's lowest, or failing that HSE06's. Each of these three functionals has its own lattice, which is held. Forces were brought under 0.025 eV/Å. The charges from −2 to +2 were tried. The screened hybrid is a single point on HSE06's structure. It is r²SCAN with a share of exact exchange that follows the sheet's calculated screening, from 16% at short range to 100% at long range. Spin–orbit coupling is only in the values that name it, which are single points with any moment along the normal. Each listed charge's lowest state in the main cell was tested by our DFT code's search for lower electronic states. A charged cell is corrected to a lone defect by our own form of the dielectric-slab correction (after Komsa and others, Phys. Rev. X 4, 031044), with r²SCAN+rVV10's static polarisabilities and the far atoms' potentials.", "lab_check_and_known_error": "This kind missed its lab check for levels, sites and ionisation energies, and passed it for the type of doping. The levels were measured by tunnelling in Mo and W dichalcogenides on substrates, while these sheets are free, and are themselves uncertain by 0.1 to 0.35 eV. With spin–orbit shifts added, HSE06's one-electron levels missed 21 measured depths by 0.30 eV on average (14% of the gap, against a mark of 10%), mostly by being shallower, and ordered 87% of clearly different pairs rightly. Its charge transition levels missed 12 by 0.29 eV (15%), the screened hybrid's by 0.27 (14%), and both ordered only 55% rightly. HSE06 had the measured type of doping in 24 of 26 cases, and the site, shape or spin in 10 of 14, some of them measured on thicker crystals, and two hosts' ionisation energies missed by 3% on average. Before doubtful measurements were set aside those were 25 of 29, 10 of 15 and, for three hosts, 6%. No formation energy was checked against a measurement. In r²SCAN+rVV10, and mostly in Mo and W dichalcogenides, a cell about twice as large moved formation energies and levels by 0.02 eV on average (under 1% of the mean energy or gap), though a shallow carrier's can move by 0.2. In that functional VASP repeated 49 formation energies to 0.02 eV on average (0.7% of their mean size), and 99 levels to under 0.01 eV (0.3% of the gap). In 59 cases from across this kind, a search with three times the starts found an HSE06 state that was over 0.1 eV lower (4% of a typical gap) at 10 of 195 charges, by up to 0.85 eV, though at none in a Mo or W dichalcogenide.", "definitions": "A defect counts as named while its guests stay near their sites and no other atom leaves its own by most of a bond. Other defects of the same atoms, such as swaps, weren't searched in full. Charge transition levels are thermodynamic, between the lowest shapes and spins found at each charge, and include the weakly screened energy of charging a sheet in vacuum. Of the band gaps, only the screened hybrid's and G₀W₀'s have that energy too, so a level just beyond another method's edge (a negative depth) can be inside a free sheet's gap. The screened hybrid's depths can be a few tenths of an eV too large, as its gap is mostly wider than G₀W₀'s and lacks spin–orbit coupling. A substrate or a dielectric would narrow the gap, and make donors and acceptors shallower. A carrier spreads over the cell if its mean weight on the outer half of the atoms is over 60% of that on all. A charge that is only such a carrier isn't counted, and a method that doesn't hold a charge has no value for its levels. A defect that is positive at mid-gap acts as a donor, and one that is negative as an acceptor, while a neutral one may still be a deep trap. There two charges are given where a level lies within 0.1 eV, and a neutral defect's spread carrier counts as given up. The screening length is 2π times the in-plane polarisability. One-electron levels are Kohn–Sham eigenvalues above that method's valence band, aligned by the far atoms with no charge correction. They're among the ten bands on either side of the last filled one, less those that spread over the cell. Without spin or spin–orbit coupling each holds two electrons. HSE06's solid reservoirs have r²SCAN+rVV10's cells, which are scaled to its own minimum unless they hold layers, chains or molecules. In a limit that is rich in one of the host's elements, the monolayer sets the other's, and no further compound is considered. A method in which the monolayer is unstable against its elements has no such limits. Heights count from the bent sheet, and nearest atoms are in Å from the defect's middle, with z along the normal. Moments are Hirshfeld's. A small v is a vacancy.", "notes": ["The functionals differ over magnetic metals, and HSE06 suits them least, so formation energies from metallic Ni are less sure, though the levels don't rest on that. In HSE06, r²SCAN+rVV10 and rev-vdW-DF2 that metal has 0.9, 0.7 and 0.6 μB, and a cohesion of 3.4, 4.8 and 4.9 eV an atom.", "Ni_ad(+2) is counted, in r²SCAN+rVV10 and the runs that start from it, with another shape. There: One Ni lies 0.69 Å beyond the sheet's outer plane of atoms, in line with a site of Bi along the normal, with 4 Cl at 2.39 Å and 1 Bi at 2.54 Å. Of the host's atoms, these have drawn apart: Bi–Cl from 3.06 to 3.54 Å, Bi–Cl from 3.06 to 3.55 Å and Bi–Cl from 3.06 to 3.56 Å (×2).", "At the charge -1, r²SCAN+rVV10 didn't hold a further electron at the defect.", "In r²SCAN+rVV10 the level to the charge -2 lies well inside the conduction band, and isn't listed."], "host_values": {"lattice_constants_Å": {"HSE06": [3.855], "r²SCAN+rVV10": [3.851], "rev-vdW-DF2": [3.877]}, "bonds_in_HSE06_Å": {"Bi–O": [2.3], "Bi–Cl": [3.06]}, "band_gap_eV": {"HSE06": 3.77, "screened hybrid": 4.93, "r²SCAN+rVV10": 3.2, "rev-vdW-DF2": 2.75, "r²SCAN+rVV10 with spin–orbit coupling": 2.85, "G₀W₀ from r²SCAN, on HSE06's structure": 4.82}, "valence_band_from_the_vacuum_eV": {"HSE06": -8.18, "screened hybrid": -8.81, "r²SCAN+rVV10": -7.71, "rev-vdW-DF2": -7.66, "r²SCAN+rVV10 with spin–orbit coupling": -7.74}, "static_screening_length_in_r²SCAN+rVV10_Å": 226.0, "carriers_trapped_by_the_perfect_sheet": {"about": "In the same cells and methods, the sheet with no defect was searched for a pair of holes or of electrons that traps itself, from joined atoms and broken bonds, and in HSE06 for a single carrier, from a few distortions. A positive depth means that they are lower trapped than in the band, and a negative one that the state is metastable. No barrier to trapping was calculated, and none of this was checked against a measurement.", "states": [{"carriers": "two electrons", "structure_in_HSE06": "Of the host's atoms, these have drawn together: Bi–Bi from 3.86 to 3.00 Å. Of the host's atoms, these have drawn apart: Bi–O from 2.30 to 2.90 Å and Bi–O from 2.30 to 2.91 Å.", "transition": "(0/-2)", "below_the_conduction_band_eV": {"HSE06": -0.48, "screened hybrid": 0.02, "r²SCAN+rVV10": -0.71}}, {"carriers": "a hole", "structure_in_HSE06": "No bond is made or broken. The largest moment is 0.16 μB, on Bi.", "transition": "(+1/0)", "above_the_valence_band_eV": {"HSE06": -0.05, "screened hybrid": 0.51}}, {"carriers": "two holes", "structure_in_HSE06": "One O lies 1.30 Å sideways from a site of O, with 1 O at 1.45 Å and 2 Bi at 2.29 Å. From it, that site's other neighbours are 3 O at 3.00 (×2) and 3.87 Å and 2 Bi at 3.45 Å.", "transition": "(+2/0)", "above_the_valence_band_eV": {"HSE06": 0.07, "screened hybrid": 0.5, "r²SCAN+rVV10": -0.53}}]}, "formation_energy_eV_per_formula_unit": {"HSE06": -3.67, "r²SCAN+rVV10": -4.31, "rev-vdW-DF2": -4.11}}, "formation_energy_when_neutral_eV": {"from fcc Ni": {"HSE06": 1.43, "r²SCAN+rVV10": 1.87, "rev-vdW-DF2": 1.6}}, "energy_released_as_the_free_neutral_atom_joins_the_sheet_eV": {"HSE06": 1.94, "r²SCAN+rVV10": 2.98, "rev-vdW-DF2": 3.27}, "charge_with_the_Fermi_level_at_mid_gap": {"HSE06": "+1", "screened hybrid": "+1", "r²SCAN+rVV10": "+1", "rev-vdW-DF2": "+1 or 0"}, "charges_stable_within_the_gap": {"HSE06": [2, 1, 0], "screened hybrid": [2, 1, 0]}, "charge_transition_levels": [{"transition": "(+2/+1)", "caution": "Some of these results are doubtful; see the notes after them.", "from_the_vacuum_eV": {"HSE06": -6.49, "screened hybrid": -6.45, "r²SCAN+rVV10": -6.59, "rev-vdW-DF2": -7.11, "r²SCAN+rVV10 with spin–orbit coupling": -6.55}, "above_the_valence_band_eV": {"HSE06": 1.69, "screened hybrid": 2.36, "r²SCAN+rVV10": 1.12, "rev-vdW-DF2": 0.55, "r²SCAN+rVV10 with spin–orbit coupling": 1.19}, "below_the_conduction_band_eV": {"HSE06": 2.08, "screened hybrid": 2.57, "r²SCAN+rVV10": 2.07, "rev-vdW-DF2": 2.2, "r²SCAN+rVV10 with spin–orbit coupling": 1.66}, "notes_on_the_results": {"caution": ["At the charge +2, r²SCAN+rVV10 has another shape or spin than HSE06, and rev-vdW-DF2 starts from that."]}}, {"transition": "(+1/0)", "from_the_vacuum_eV": {"HSE06": -5.21, "screened hybrid": -5.33, "r²SCAN+rVV10": -5.86, "rev-vdW-DF2": -6.37, "r²SCAN+rVV10 with spin–orbit coupling": -6.03}, "above_the_valence_band_eV": {"HSE06": 2.97, "screened hybrid": 3.48, "r²SCAN+rVV10": 1.85, "rev-vdW-DF2": 1.29, "r²SCAN+rVV10 with spin–orbit coupling": 1.71}, "below_the_conduction_band_eV": {"HSE06": 0.8, "screened hybrid": 1.46, "r²SCAN+rVV10": 1.35, "rev-vdW-DF2": 1.46, "r²SCAN+rVV10 with spin–orbit coupling": 1.14}}], "agreement_of_the_methods": "HSE06, r²SCAN+rVV10 and rev-vdW-DF2 agree on the sign of the formation energy from the elements, and span 0.44 eV, or 24% of the largest. HSE06, screened hybrid, r²SCAN+rVV10 and rev-vdW-DF2 agree on its charge at mid-gap, though a level lies close to there. From the vacuum, the 4 functionals' (+2/+1) levels span 0.66 eV, or 18% of HSE06's gap. From the vacuum, the 4 functionals' (+1/0) levels span 1.16 eV, or 31% of HSE06's gap.", "states": [{"charge": 2, "method": "HSE06", "net_spin_μB": 2, "structure": "One Cl lies 1.00 Å outwards and 0.81 Å sideways from a site of Cl, with 1 Ni at 2.20 Å. From it, that site's other neighbours are 4 Bi at 3.20, 3.67, 3.97 and 4.36 Å and 4 O at 3.84, 4.03, 4.38 and 4.50 Å. One Cl lies 1.00 Å outwards and 0.81 Å sideways from a site of Cl, with 1 Ni at 2.19 Å. From it, that site's other neighbours are 4 Bi at 3.20, 3.67, 3.97 and 4.36 Å and 4 O at 3.84, 4.04, 4.38 and 4.50 Å. One Ni lies 1.55 Å beyond the sheet's outer plane of atoms, in a hollow, with 3 Cl at 2.20 (×2) and 2.22 Å. Those two sites are 5.44 Å apart, in one plane of atoms. Of the host's atoms, these have drawn apart: Bi–Cl from 3.06 to 3.61 Å.", "largest_moments_μB": ["Ni 1.71", "Cl 0.09", "Cl 0.09", "Cl 0.09"], "Bader_charges_e": ["Cl -0.62", "Cl -0.62", "Ni +1.15"], "one_electron_levels_in_the_gap_eV": {"HSE06": ["3.10: down, empty, 83% on Ni, 15% on Cl", "3.22: down, empty, 79% on Ni, 17% on Cl"], "r²SCAN+rVV10 with spin–orbit coupling": ["0.04: filled", "1.60: empty", "2.59: empty"]}, "charge_correction_eV": 2.4, "nearest_atoms": ["Cl 1.58 -1.17 3.68", "Cl -1.17 1.57 3.69", "Ni -0.41 -0.41 4.24", "Cl -1.75 -1.75 3.10", "Bi 0.39 0.39 1.15", "Bi 0.31 -3.61 1.25", "Bi -3.61 0.32 1.25", "Bi 4.26 -3.58 1.25", "Bi -3.58 4.26 1.25", "Bi 0.41 4.27 1.24", "Bi 4.27 0.41 1.24", "O -1.59 0.35 0.07", "O 0.35 -1.59 0.07", "O 2.26 -3.51 0.05", "O -3.52 2.26 0.05", "O 4.18 -1.60 0.04", "O -1.60 4.18 0.04", "O 0.33 2.28 0.01", "O 2.28 0.33 0.01", "Cl 2.32 2.32 2.63", "Cl 6.12 -1.58 2.65", "Cl -1.58 6.13 2.65", "Cl 2.25 -5.46 2.66", "Cl -5.46 2.25 2.66", "Bi 2.28 -1.62 -1.25", "Bi -1.62 2.29 -1.25"], "next_states_found": [{"higher_by_eV": {"HSE06": 0.2}, "net_spin_μB": 2, "structure": "One Ni lies 0.79 Å beyond the sheet's outer plane of atoms, in line with a site of Bi along the normal, with 4 Cl at 2.39 Å and 1 Bi at 2.61 Å. Of the host's atoms, these have drawn apart: Bi–Cl from 3.06 to 3.62 Å, Bi–Cl from 3.06 to 3.63 Å (×2) and Bi–Cl from 3.06 to 3.64 Å."}]}, {"charge": 1, "method": "HSE06", "net_spin_μB": 1, "structure": "One Ni lies 1.06 Å beyond the sheet's outer plane of atoms, in line with a site of O along the normal, with 2 Cl at 2.14 Å and 2 Bi at 3.24 Å.", "largest_moments_μB": ["Ni 0.96"], "Bader_charges_e": ["Ni +0.62"], "one_electron_levels_in_the_gap_eV": {"HSE06": ["0.03: up, filled, 62% on Ni, 30% on Cl, 5% on O", "0.17: up, filled, 58% on Ni, 16% on Cl, 16% on O, 10% on Bi", "0.36: down, filled, 90% on Ni, 5% on Cl", "0.59: down, filled, 77% on Ni, 20% on Cl", "0.89: down, filled, 87% on Ni, 5% on O"], "r²SCAN+rVV10 with spin–orbit coupling": ["0.05: filled", "0.16: filled", "0.34: filled", "0.45: filled", "0.70: filled", "0.94: filled", "1.26: filled", "2.39: empty"]}, "charge_correction_eV": 0.61, "nearest_atoms": ["Ni 0.00 0.00 3.76", "Cl -2.04 0.00 3.10", "Cl 2.04 0.00 3.10", "Bi 0.00 -2.02 1.23", "Bi 0.00 2.02 1.23", "O 0.00 0.00 0.08", "Cl -1.92 -3.88 2.66", "Cl 1.92 -3.88 2.66", "Cl -1.91 3.88 2.66", "Cl 1.92 3.88 2.66", "O -1.92 -1.93 0.04", "O -1.92 1.94 0.04", "O 1.93 -1.93 0.04", "O 1.93 1.93 0.04"], "next_states_found": [{"higher_by_eV": {"HSE06": 0.15}, "net_spin_μB": 1, "structure": "One Ni lies 0.99 Å beyond the sheet's outer plane of atoms, in a hollow, with 3 Cl at 2.30 and 2.32 (×2) Å and 1 Bi at 2.69 Å. Of the host's atoms, these have drawn apart: Bi–Cl from 3.06 to 3.62 Å (×2) and Bi–Cl from 3.06 to 3.85 Å (×2)."}]}, {"charge": 0, "method": "HSE06", "net_spin_μB": 0, "structure": "One Ni lies 0.44 Å beyond the sheet's outer plane of atoms, in line with a site of O along the normal, with 2 Cl at 2.12 Å and 2 Bi at 2.64 Å.", "Bader_charges_e": ["Ni +0.20"], "one_electron_levels_in_the_gap_eV": {"HSE06": ["0.73: filled, 92% on Ni", "0.92 (×2): filled, 75% on Ni, 22% on Cl", "1.01: filled, 80% on Ni, 8% on Bi, 8% on O, 5% on Cl", "1.55: filled, 59% on Ni, 17% on Bi, 17% on O, 7% on Cl"], "r²SCAN+rVV10 with spin–orbit coupling": ["1.02 (×2): filled", "1.20 (×4): filled", "1.30 (×2): filled", "1.36 (×2): filled"]}, "nearest_atoms": ["Ni 0.00 0.00 3.14", "Cl -2.12 0.00 3.12", "Cl 2.12 0.00 3.12", "Bi 0.00 -1.89 1.29", "Bi 0.00 1.89 1.29", "O 0.00 0.00 0.01", "O -1.95 1.91 0.05", "O -1.95 -1.91 0.05", "O 1.96 1.91 0.05", "O 1.96 -1.91 0.05", "Cl -1.92 3.87 2.66", "Cl 1.92 -3.87 2.66", "Cl -1.92 -3.87 2.66", "Cl 1.92 3.87 2.66", "Bi -3.89 1.96 1.27", "Bi -3.89 -1.96 1.27", "Bi 3.89 1.96 1.27", "Bi 3.89 -1.96 1.27"], "next_states_found": [{"higher_by_eV": {"HSE06": 0.64}, "net_spin_μB": 2, "structure": "One Ni lies 0.99 Å beyond the sheet's outer plane of atoms, in line with a site of O along the normal, with 2 Cl at 2.14 Å and 2 Bi at 3.20 Å."}]}], "lowest_neutral_shapes_of_the_search": [{"method": "r²SCAN+rVV10, roughly, in the small cell", "above_the_lowest_eV": 0.0, "net_spin_μB": 0, "structure": "One Ni lies 0.36 Å beyond the sheet's outer plane of atoms, in line with a site of O along the normal, with 2 Cl at 2.12 Å and 2 Bi at 2.60 Å."}, {"method": "r²SCAN+rVV10, roughly, in the small cell", "above_the_lowest_eV": 1.6, "net_spin_μB": 2, "structure": "One Ni lies 0.70 Å beyond the sheet's outer plane of atoms, bridging two atoms, with 2 Cl at 2.21 Å and 2 Bi at 2.60 and 3.25 Å. Of the host's atoms, these have drawn apart: Bi–Cl from 3.06 to 3.59 Å and Bi–Cl from 3.06 to 3.64 Å."}], "run_times": ["r²SCAN+rVV10 single point in our DFT code (54 atoms): 20 s on 4 vCPUs (AMD EPYC).", "r²SCAN+rVV10 rough relaxations of the search, up to eight in turn, in our DFT code, 22 runs (55 atoms): 194 to 9,843 s each on 4 vCPUs (AMD EPYC 9755).", "relaxations with a learned potential, and not DFT (55 atoms): 11 s on one shared H100.", "r²SCAN+rVV10 single point in our DFT code, 5 runs (150 to 151 atoms): 66 to 595 s each on 16 vCPUs (AMD EPYC, AMD EPYC 9755).", "r²SCAN+rVV10 relaxation in our DFT code, 11 runs (151 atoms): 236 to 2,600 s each on 16 vCPUs (AMD EPYC 9755).", "HSE06 single point in our DFT code (150 atoms): 15 s on one H200.", "HSE06 relaxation in our DFT code, 12 runs (151 atoms): 17 to 90 s each on one H100.", "HSE06 search for a lower electronic state in our DFT code, 3 runs (151 atoms): 73 to 123 s each on one H100.", "r²SCAN+rVV10 search for a lower electronic state in our DFT code, 4 runs (151 atoms): 773 to 1,516 s each on 16 vCPUs (AMD EPYC 9755).", "screened hybrid single point in our DFT code (150 atoms): 45 s on one H200.", "screened hybrid single point with a search for a lower electronic state in our DFT code, 3 runs (151 atoms): 67 to 241 s each on one H100.", "rev-vdW-DF2 single point in our DFT code (150 atoms): 45 s on 16 vCPUs (AMD EPYC).", "rev-vdW-DF2 relaxation with a search for a lower electronic state in our DFT code, 3 runs (151 atoms): 197 to 938 s each on 16 vCPUs (AMD EPYC 9755).", "r²SCAN+rVV10 spin–orbit single point in our DFT code (150 atoms): 15 s on one H200.", "r²SCAN+rVV10 spin–orbit single point with a search for a lower electronic state in our DFT code, 3 runs (151 atoms): 24 to 82 s each on one H100."]}